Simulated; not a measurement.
{"formula": "TaVF6", "space_group": "R-3m", "property": "orbital make-up of the electronic states", "method": {"name": "r²SCAN+U (U = 1 eV on V), with Löwdin's projections of the states", "program": "our DFT code", "known_error": "In our tests on eleven compounds of Cr to Ni, VASP's U, which acts on other orbitals than our DFT code's, gave the d states 1 to 9 points more of the valence edge, in one made the lowest empty state another band's, and moved the d states' centre up by up to 0.4 eV and the anion's p down by up to 0.6 in the five where those were compared, while another choice of orbitals often changes a share by 10 to 60% of itself."}, "notes": ["Our DFT code projects the states on free atoms' orbitals, made orthogonal by Löwdin's method, and our own script averages over energy, so counts and shares are approximate.", "A shell's centre is the mean energy of the middle 80% of its filled states, over all its element's atoms, and its marks are the means around their 10% and 90% points. Its count includes its share of the bonds, so a formally empty shell has one too.", "What a shell has below the lowest energy that is counted, as in the 2s bands of N, O and F, is left out, so its count can be short.", "Energies are from the valence-band top, and states are counted down to −12 eV. A shell may have gaps between its marks, so its centre is a mean and needn't be a level. Weight in a distant band can pull a mark far out, and the centre too.", "The U lowers the filled states of the shell that it acts on and raises the empty ones, so these figures depend on its size.", "The shares of the highest filled and the lowest empty state are means over any states that are degenerate with them. Those within 0.3 eV can differ, since a flatter band nearby can outweigh that state.", "The rest of the states lies in shells that aren't named, such as most elements' outer s, or in no orbital, as between the atoms. Most metals' empty p shells aren't projected on, so their neighbours' counts and shares take in part of that weight.", "These states are calculated without spin–orbit coupling, which would split Ta 5d.", "The remaining notes are on the crystal's structure and ground state.", "With spin–orbit coupling a gap in r²SCAN+U is usually too narrow, so it needn't be nearer the real one than the gap without.", "The magnetic orders were compared without spin–orbit coupling, which is strong on Ta, and can change which is lowest.", "r²SCAN+U can choose the wrong magnetic order, or give one to a crystal that really has none."], "caution": "The crystal's structure or ground state is in some doubt; see the notes after the results.", "structure": {"cell": {"a": 5.892, "c": 13.105}, "sites": [["Ta", "3a", 0, 0, 0], ["V", "3b", 0, 0, 0.5], ["F", "18h", 0.1664, 0.8336, 0.5896]], "relaxed_in": "r²SCAN+U (U = 1 eV on V)", "starting_structure": "a calculated one from the Alexandria database"}, "values": {"filled_shells": {"Ta 5d": {"electrons_per_atom": 2.4, "centre_eV": -6.04, "lower_mark_eV": -9.7, "upper_mark_eV": 0.0}, "V 3d": {"electrons_per_atom": 3.3, "centre_eV": -1.77, "lower_mark_eV": -8.0, "upper_mark_eV": -1.1}, "F 2p": {"electrons_per_atom": 5.6, "centre_eV": -7.63, "lower_mark_eV": -9.4, "upper_mark_eV": -6.5}}, "shares_within_0.3_eV_of_the_valence_band_top_percent": {"Ta 5d": 75, "F 2p": 17, "V 3d": 1, "the rest": 7}, "shares_within_0.3_eV_of_the_conduction_band_bottom_percent": {"Ta 5d": 77, "F 2p": 15, "V 3d": 3, "the rest": 4}, "shares_of_the_highest_filled_state_percent": {"Ta 5d": 77, "F 2p": 18, "V 3d": 1, "the rest": 5}, "shares_of_the_lowest_empty_state_percent": {"Ta 5d": 75, "F 2p": 12, "V 3d": 9, "the rest": 4}, "other_spins_edge_below_the_valence_band_top_eV": 1.04, "other_spins_edge_above_the_conduction_band_bottom_eV": 0.5, "top_and_bottom_have_opposite_spins": false}, "ground_state": {"method": "r²SCAN+U", "program": "our DFT code", "energy_above_hull_meV_per_atom": 82, "magnetic_order": "ferrimagnetic"}, "notes_on_the_results": {"notes": ["The remaining notes are on the crystal's structure and ground state.", "Another structure of this formula, one built by analogy with a form of NbVF₆, in space group P-1, lies 7 meV per atom below the crystal.", "The crystal has moments on Ta, which has no U, and in our tests on such compounds the gap in r²SCAN+U was typically a third of HSE06's."]}, "run_times": {"this_property": ["Our DFT code, r²SCAN+U single point with density of states (8 atoms, 6×6×6 k-mesh, 12×12×12 k-mesh for the density of states, spin-polarised): 16 s on 16 vCPUs (AMD EPYC)."]}}